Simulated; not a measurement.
{"formula": "MgTi11O20", "space_group": "Cm", "property": "a calculation that gave no result", "of": {"calculation": "a slab", "settings": {"faces": 3, "most_electrons": 3000, "hybrid_electrons": 1200, "states": true, "thickness": 12, "hybrid": true}, "face": "(4 0 -1)"}, "method": {"name": "a slab, for the crystal as relaxed in r²SCAN+U (U = 1.4 eV on Ti)", "program": "dft"}, "notes": ["The remaining notes are on the crystal's structure and ground state.", "r²SCAN+U can choose the wrong magnetic order, or give one to a crystal that really has none.", "A U can give moments to a compound with one d electron that really has none, as it does the metal SrVO₃, and VO₂, whose ions really pair."], "caution": "Some of these results are doubtful; see the notes after them.", "structure": {"cell": {"a": 7.582, "b": 19.996, "c": 5.304, "beta": 110.71}, "sites": [["Mg", "2a", -0.0064, 0, -0.0109], ["Ti", "2a", 0.4933, 0, 0.0038], ["Ti", "4b", 0.3029, 0.2499, 0.2266], ["Ti", "4b", 0.3251, 0.0942, 0.3398], ["Ti", "4b", 0.3325, 0.4069, 0.3457], ["Ti", "4b", 0.4681, 0.1563, 0.8864], ["Ti", "4b", 0.4669, 0.3443, 0.8829], ["O", "2a", 0.2902, 0, 0.1319], ["O", "2a", 0.7708, 0, 0.1489], ["O", "4b", 0.0137, 0.2503, 0.069], ["O", "4b", 0.0571, 0.4096, 0.2387], ["O", "4b", 0.0503, 0.0899, 0.2307], ["O", "4b", 0.2385, 0.3399, 0.9951], ["O", "4b", 0.251, 0.1605, 0.9911], ["O", "4b", 0.3733, 0.3185, 0.5096], ["O", "4b", 0.3808, 0.1845, 0.5324], ["O", "4b", 0.4189, 0.4328, 0.6901], ["O", "4b", 0.4301, 0.0656, 0.7288]], "relaxed_in": "r²SCAN+U (U = 1.4 eV on Ti)", "starting_structure": "a calculated one from the Materials Project"}, "ground_state": {"method": "r²SCAN+U", "program": "dft", "energy_above_hull_meV_per_atom": 0, "magnetic_order": "antiferromagnetic"}, "notes_on_the_results": {"notes": ["Those differ slightly, which adds to the error of any difference between the runs, and can by itself fail a check.", "The slab of (4 0 -1) gave no values. A run needed more time or memory than it was given.", "The remaining notes are on the crystal's structure and ground state.", "An estimate puts this formula's other structure higher. It rests on a stored DFT result in the DFT code's r²SCAN+U+rVV10, shifted by a fit to the scale of the DFT code's r²SCAN+U. Only the shift depends on a structure that a learned potential relaxed."]}, "run_times": {"this_calculation": ["The learned potential PET-OMat, first guess at the structure, which DFT may not use (64 atoms): 11 s on 4 vCPUs (Intel Xeon).", "The learned potential PET-OMat, screening and relaxations of candidate slabs, 6 runs: from 8 s (at most 96 atoms) to 13 min (at most 200 atoms, 13 faces) on 16 vCPUs (AMD EPYC), summing to 18 min.", "r²SCAN+U single point, 10 runs (spin-polarised): from 60 s (64 atoms, 48 k-points) to 38 min (192 atoms, 8 k-points, cell with vacuum) on 16 vCPUs (AMD EPYC), summing to 1.9 h.", "r²SCAN+U single point, 3 runs (spin-polarised, cell with vacuum): from 34 min (192 atoms, 8 k-points) to 89 min (192 atoms, 32 k-points) on 32 vCPUs, summing to 3.0 h.", "r²SCAN+U single point, out of memory, 2 runs (spin-polarised, cell with vacuum): 13 s (320 atoms, 16 k-points) and 29 s (192 atoms, 32 k-points) on 32 vCPUs (AMD EPYC).", "r²SCAN+U relaxation in a fixed cell, with its SCF unconverged (128 atoms, 9 k-points, spin-polarised, cell with vacuum): 56 min on 32 vCPUs (AMD EPYC).", "r²SCAN+U relaxation in a fixed cell, out of memory (128 atoms, 9 k-points, spin-polarised, cell with vacuum): 29 s on 32 vCPUs (AMD EPYC).", "r²SCAN+U relaxation in a fixed cell (128 atoms, 9 k-points, spin-polarised, cell with vacuum, 14 steps): 3.4 h on 32 vCPUs (AMD EPYC).", "r²SCAN+U relaxation in a fixed cell, 2 runs (spin-polarised): 6.2 min (64 atoms, 48 k-points, 7 steps) and 50 min (128 atoms, 9 k-points, cell with vacuum, 10 steps) on 16 vCPUs (AMD EPYC).", "r²SCAN+U relaxation in a fixed cell (192 atoms, 9 k-points, spin-polarised, cell with vacuum, 12 steps): 19 min on 32 vCPUs (AMD EPYC).", "r²SCAN+U single point with band energies, 3 runs (spin-polarised): from 30 s (64 atoms, 12 k-points, bands at 1 k-point) to 22 min (192 atoms, 12 k-points, bands at 17 k-points, cell with vacuum) on 16 vCPUs (AMD EPYC), summing to 23 min.", "HSE06 single point with band energies (64 atoms, 10 k-points, bands at 2 k-points, spin-polarised): 2.8 min on 32 vCPUs (AMD EPYC).", "HSE06 single point, with its SCF unconverged (128 atoms, 6 k-points, spin-polarised, cell with vacuum): 26 min on 32 vCPUs (AMD EPYC).", "HSE06 single point (128 atoms, 6 k-points, spin-polarised, cell with vacuum): 12 h on 32 vCPUs (Intel Xeon).", "Together these used 686 vCPU-hours."]}}